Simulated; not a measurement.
{"formula": "Ba3Ga2N4", "space_group": "Pnna", "property": "surface energy and band edges", "of": {"face": "(0 1 0)", "terminations": ["N, with Ba at 0.62 Å beneath it as cut", "N, with BaGa at 1.54 Å beneath it as cut"]}, "method": {"name": "r²SCAN on a slab", "program": "dft"}, "notes": ["The cut isn't flat, but goes round some atoms.", "The cut breaks 19.2 Ba–N (2.62 to 3.37 Å) and 6.4 Ga–N (2.00 to 2.04 Å) bonds per nm², for the two new faces together.", "The slab's two sides differ, so its energy and stress are their means, and any pair of numbers is in the order of the terminations.", "The slab is bare and stoichiometric. A learned potential (PET-OMat) chose its cut.", "The remaining notes are on the crystal's structure and ground state.", "The gap in r²SCAN is typically 20 to 30% too narrow, by our tests."], "caution": "Some of these results are doubtful; see the notes after them.", "values": {"mean_surface_energy_J_per_m2": null, "ionisation_energy_eV": null, "electron_affinity_eV": null}, "structure": {"cell": {"a": 6.209, "b": 10.491, "c": 10.063}, "sites": [["Ba", "4c", 0.25, 0, 0.094], ["Ba", "8e", 0.1103, 0.1557, 0.413], ["Ga", "4c", 0.25, 0, 0.7701], ["Ga", "4d", 0.6638, 0.25, 0.25], ["N", "8e", 0.0217, 0.0963, 0.6716], ["N", "8e", 0.1406, 0.647, 0.6282]], "relaxed_in": "r²SCAN", "starting_structure": "a measured one from the Crystallography Open Database", "slab": {"atoms": 72, "thickness_A": 21.0, "surface_cell": {"a": 6.21, "b": 10.06, "gamma": 90.0}}}, "ground_state": {"method": "r²SCAN", "program": "dft", "energy_above_hull_meV_per_atom": 0, "magnetic_order": "none"}, "notes_on_the_results": {"notes": ["As cut, the slab has an electric field inside, from a polar cut or from charge that passes between its sides, and it wasn't relaxed. Another termination of this face needn't have one. Such a field tilts a slab's levels, and makes its energy depend on its thickness. So its figures are unreliable, and none is given as a value."], "on_the_method": {"known_error": "None applies, since it gives no value."}}, "run_times": {"this_property": ["The learned potential PET-OMat, first guess at the structure, which DFT may not use (36 atoms): 10 s on 4 vCPUs (AMD EPYC).", "The learned potential PET-OMat, screening and relaxations of candidate slabs, 5 runs: from 59 s (at most 128 atoms, 1 face) to 6.8 min (at most 128 atoms, 12 faces) on 16 vCPUs, summing to 16 min.", "r²SCAN relaxation in a fixed cell (108 atoms, 4 k-points, cell with vacuum, 6 steps): 6 s on one H100 GPU.", "r²SCAN relaxation in a fixed cell (108 atoms, 4 k-points, cell with vacuum, 7 steps): 96 s on 16 vCPUs (AMD EPYC).", "r²SCAN single point (108 atoms, 9 k-points, cell with vacuum): 5 s on one H100 GPU.", "r²SCAN single point, 4 runs: from 21 s (36 atoms, 24 k-points) to 2.3 min (108 atoms, 4 k-points, cell with vacuum) on 4 vCPUs (Intel Xeon), summing to 4.7 min.", "r²SCAN relaxation in a fixed cell, 4 runs (cell with vacuum): from 35 s (72 atoms, 6 k-points, 6 steps) to 6.6 min (180 atoms, 4 k-points, 8 steps) on 16 vCPUs, summing to 13 min.", "r²SCAN single point, 15 runs: from 24 s (72 atoms, 4 k-points, cell with vacuum) to 13 min (108 atoms, 36 k-points, cell with vacuum) on 16 vCPUs (Intel Xeon), summing to 49 min.", "r²SCAN single point, 2 runs (36 atoms): 36 s (24 k-points) and 36 s (32 k-points) on 4 vCPUs (Intel Xeon).", "r²SCAN single point with band energies, 3 runs (cell with vacuum): from 3.7 min (108 atoms, 8 k-points, bands at 17 k-points) to 10 min (180 atoms, 9 k-points, bands at 14 k-points) on 16 vCPUs (Intel Xeon), summing to 23 min.", "r²SCAN single point with band energies, 2 runs (36 atoms, bands at 1 k-point): 29 s (12 k-points) and 31 s (16 k-points) on 4 vCPUs (Intel Xeon).", "HSE06 single point with band energies (36 atoms, 16 k-points, bands at 1 k-point): 49 s on 32 vCPUs (AMD EPYC).", "HSE06 single point, 3 runs (cell with vacuum): from 3.6 min (72 atoms, 4 k-points) to 9.0 min (108 atoms, 4 k-points) on 16 vCPUs (Intel Xeon), summing to 19 min.", "Together these used 33 vCPU-hours and 11 s of an H100.", "These runs were for 6 cuts of its faces together."]}}